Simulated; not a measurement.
{"formula": "PtAuGa", "space_group": "Imm2", "property": "Mössbauer parameters", "of": {"nucleus": "197Au"}, "method": {"name": "r²SCAN", "program": "dft", "known_error": "Those of linear gold(I) were 11 to 38% too small, and those of square-planar gold(III) up to 1.9 mm/s off, most of all where the measured one is near zero."}, "notes": ["Spin–orbit coupling is left out, which can move the gradients at and beside Pt and Au. In our tests it moved some heavy elements' by next to nothing, and Bi's in Bi₂Se₃ by over half."], "structure": {"cell": {"a": 4.001, "b": 12.638, "c": 6.145}, "sites": [["Pt", "2a", 0, 0, 0], ["Pt", "4d", 0, 0.3355, 0.461], ["Au", "2b", 0, 0.5, 0.8245], ["Au", "4d", 0, 0.1295, 0.5996], ["Ga", "2b", 0, 0.5, 0.2339], ["Ga", "4d", 0, 0.1887, 0.1912]], "relaxed_in": "r²SCAN", "starting_structure": "a calculated one from the Alexandria database"}, "values": {"sites": {"Au1": {"isomer_shift_mm_per_s": null, "quadrupole_splitting_mm_per_s": -1.34, "Vzz_1e21_V_per_m2": -12.1, "asymmetry": 0.51, "Vzz_axis": "along c (towards a neighbouring Ga)"}, "Au2": {"isomer_shift_mm_per_s": null, "quadrupole_splitting_mm_per_s": -2.12, "Vzz_1e21_V_per_m2": -19.8, "asymmetry": 0.29, "Vzz_axis": "at 35° to its shortest bond (to Ga)"}}}, "ground_state": {"method": "r²SCAN", "program": "dft", "energy_above_hull_meV_per_atom": 109, "magnetic_order": "none"}, "notes_on_the_results": {"notes": ["The parameters are for atoms at rest. Velocities are for the γ ray of 77.3 keV. The splitting has the sign of eQVzz, for the ground level's tabulated quadrupole moment Q of +547 mb (Stone, IAEA, INDC(NDS)-0833, 2021). A site's number counts its element's sites in the structure's order.", "At Au1 the isomer shift comes out as +0.71 mm/s.", "At Au2 the isomer shift comes out as +0.73 mm/s.", "By Löwdin's projections in the DFT code, Au1's d orbitals hold 9.70 electrons, and dxy + dx²−y² − (dxz + dyz)/2 − dz² is +0.08, with z along the axis of Vzz; Au2's d orbitals hold 9.66 electrons, and dxy + dx²−y² − (dxz + dyz)/2 − dz² is +0.04, with z along the axis of Vzz. These counts move charge from anions to cations, so they compare only between sites with like neighbours, and to about 0.03 electron. A positive imbalance makes Vzz more positive, but uneven p orbitals, which aren't counted, often outweigh it.", "The isomer shift is against a source in Pt, from the density at the nucleus by a straight line that is fitted to the measured shifts of 12 sites. It misses those by nearly a fifth of their range, so the shift isn't given as a value."]}, "run_times": {"this_property": ["r²SCAN single point with electric field gradients (9 atoms, 2,560 k-points): 2.4 min on 4 vCPUs (Intel Xeon).", "r²SCAN single point with electric field gradients on a coarser k-mesh as a check (9 atoms, 1,280 k-points): 1.9 min on 4 vCPUs (Intel Xeon).", "r²SCAN single point (9 atoms, 576 k-points): 86 s on 4 vCPUs (Intel Xeon).", "Together these used 23 vCPU-minutes."]}}